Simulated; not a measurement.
{"reaction": "In(iPr-amd) + H2O → In(OH) + HiPr-amd", "what": "Exchange of iPr-amd in (N,N'-diisopropylacetamidinato)indium with H2O, in the gas", "ligands": {"iPr-amd": "N,N'-diisopropylacetamidinato", "OH": "hydroxo"}, "about": "Each species is calculated as one uncharged molecule in vacuum, in its lowest form found, whatever its form in a real solid, liquid or vapour. Molecules are chosen to fill series, and some have never been made.", "series": ["Exchange of iPr-amd in M(iPr-amd) with H2O, in the gas", "Exchange of X in InX with H2O, in the gas"], "method": {"program": "The DFT code, in Gaussian basis sets, with all electrons and scalar relativity (X2C).", "structures": "Shapes, conformers and spins were searched with the learned potential OrbMol-v2. The lowest few of each spin were then relaxed in PBE0-D3(BJ), which also gave the harmonic vibrations. That used x2c-TZVPPall on C and H, and the energies' basis on other atoms.", "energies": "Single points on those structures, each with a search for lower electronic states, in x2c-TZVPPall (quadruple zeta from K on) with added diffuse functions, and with no counterpoise correction. Open shells are unrestricted, and so is a singlet where that lowers it. Each species has the spin that is lowest in ωB97M-V, which is the main method. ωB97M(2) is a double hybrid.", "CCSD(T)": "On restricted Hartree–Fock orbitals, in x2c-TZVPPall, plus MP2's change on going to x2c-QZVPPall with added diffuse functions. Hf to Hg instead have cc-pwCVTZ-PP and cc-pwCVQZ-PP, with core potentials. The valence is correlated, with any shells just under it, and the rest is frozen. It isn't extrapolated to a complete basis.", "thermal_terms": "An ideal gas at 1 bar, of rigid rotors with PBE0-D3(BJ)'s unscaled harmonic vibrations. The entropy of modes under about 100 cm⁻¹ is damped by Grimme's formula. Only one conformer counts, so entropies and free energies of floppy molecules are rough. All the methods share these terms, and the spin–orbit shift.", "charges_and_bond_orders": "Intrinsic charges and spin populations come from the DFT code's own form of intrinsic atomic orbitals, and bond orders are Wiberg–Mayer indices in similar orbitals.", "spin_orbit_coupling": "Its shift is that of self-consistent two-component PBE0, in a triple-zeta basis with spin–orbit core potentials on heavy atoms. A light degenerate radical has its first-order lowering instead, and a free F, Cl or Br atom has its hydride's shift plus that lowering (an atom's from the DFT code's built-in PBE atom)."}, "check_against_measurements": "This reaction counts as unchecked, as the check had too few cases like it. On 30 measured exchange enthalpies (nearly all the mean, per ligand, of replacing all of a centre's halides, methyls or hydrides with HF or water), ωB97M-V is off by a mean of 5 kJ/mol (11%), and passes the marks that were set beforehand.", "check_of_the_search": "Of 139 random reactions that were searched again, with 2.5 times the effort and other random starts, 0 of 263 species and 2 of 32 saddles came out over 4 kJ/mol lower. The largest fall in a barrier was 41 kJ/mol (13%). The reaction enthalpies moved by a mean of 0.1 kJ/mol (0.04%). That leaves out 1 whose repeat hadn't ended.", "products_less_reactants": {"enthalpy_at_298_K_kJ_per_mol": {"ωB97M-V": 15.6, "PBE0-D3(BJ)": 19.1, "r²SCAN-D4": 17.4, "ωB97M(2)": 19.1, "CCSD(T)": 24.6}, "agreement": "The 5 values agree on its sign. They span 9 kJ/mol, or 58% of ωB97M-V's.", "its_parts_kJ_per_mol": {"ωB97M-V electronic energy": 14.4, "spin–orbit shift": 0.0, "PBE0-D3(BJ) zero-point energy": 4.3, "heating to 298 K": -3.2}, "PBE0-D3(BJ)_entropy_at_298_K_J_per_mol_K": 29, "ωB97M-V_Gibbs_energy_at_1_bar_kJ_per_mol": {"298 K": 7, "500 K": 0, "700 K": -8}, "D3(BJ)_dispersion's_part_of_PBE0's_value_kJ_per_mol": 9.7}, "barrier": {"path": "One step, in the reactant's spin, in which one molecule of the co-reactant binds to the centre, and passes a hydrogen to the leaving ligand's donor atom. No other mechanism was searched, and one may be faster. Any complex of the two reactants isn't calculated here. Where a Lewis acid meets a base such as NH3 or H2O, the barrier from their complex can be higher by 100 kJ/mol or more.", "search": "It's the lowest found in 32 tries with the learned potential OrbMol-v2, refined in PBE0-D3(BJ). It was followed downhill to both sides in PBE0-D3(BJ) too.", "check_against_measurements": "This kind of step is unchecked, as the check had no such case. A check on 9 measured activation energies (of β-hydride elimination from alkyls of B, Al and Ga, and of the decay of SiH4, Si2H6 and GeH4) missed its marks, as only 5 gave a saddle in PBE0. With ωB97M-V added for such saddles, 9 of the same cases give one, and ωB97M-V is off by a mean of 10 kJ/mol (6.3%), and most on Si2H6, whose saddle lies under its products. Its changes between like molecules are 83% off, and too few are clear for a verdict.", "notes": ["The saddle lies below the separate reactants, which first bind to each other.", "In enthalpy the saddle lies below the separate products, so parting those takes more than this barrier."], "from_the_separate_reactants_to_the_saddle_without_tunnelling": {"enthalpy_at_298_K_kJ_per_mol": {"ωB97M-V": -21.2, "PBE0-D3(BJ)": -27.3, "r²SCAN-D4": -33.0, "ωB97M(2)": -18.4, "CCSD(T)": -17.2}, "agreement": "The 5 values agree on its sign. They span 16 kJ/mol, or 75% of ωB97M-V's.", "its_parts_kJ_per_mol": {"ωB97M-V electronic energy": -20.2, "spin–orbit shift": 0.1, "PBE0-D3(BJ) zero-point energy": 5.7, "heating to 298 K": -6.8}, "PBE0-D3(BJ)_entropy_at_298_K_J_per_mol_K": -165, "ωB97M-V_Gibbs_energy_at_1_bar_kJ_per_mol": {"298 K": 28, "500 K": 61, "700 K": 93}, "D3(BJ)_dispersion's_part_of_PBE0's_value_kJ_per_mol": -10.5}, "saddle_in_PBE0-D3(BJ)": {"imaginary_wavenumber_cm⁻¹": 67, "breaking": [{"bond": "O–H", "length_Å": 1.073, "order": 0.56}, {"bond": "In–N", "length_Å": 3.138, "order": 0.05}], "forming": [{"bond": "N–H", "length_Å": 1.477, "order": 0.29}, {"bond": "In–O", "length_Å": 2.35, "order": 0.35}], "moving_hydrogen's_intrinsic_charge_e": 0.34, "centre's_intrinsic_charge_e": 0.42, "atoms_Å": "In 0.000 0.000 0.000; C 1.854 4.535 -0.850; C 2.572 3.663 0.173; C 2.293 4.162 1.582; N 2.151 2.283 0.079; C 2.624 1.447 -0.818; C 3.760 1.817 -1.741; N 2.088 0.230 -0.883; C 2.628 -0.794 -1.757; C 2.556 -2.142 -1.054; C 1.889 -0.846 -3.090; H 2.056 4.202 -1.870; H 0.774 4.477 -0.691; H 2.159 5.581 -0.765; H 3.655 3.758 0.012; H 2.808 3.547 2.322; H 1.220 4.125 1.792; H 2.622 5.195 1.702; H 3.561 1.492 -2.761; H 4.678 1.325 -1.413; H 3.943 2.887 -1.753; H 3.686 -0.597 -1.962; H 2.985 -2.932 -1.672; H 1.516 -2.417 -0.849; H 3.090 -2.110 -0.103; H 2.310 -1.609 -3.749; H 1.932 0.116 -3.605; H 0.834 -1.086 -2.928; O 1.034 0.922 1.899; H 1.530 1.601 1.233; H 0.474 1.434 2.486"}}, "rates": {"method": "Transition-state theory for this one path, with no tunnelling or recrossing, for a free precursor molecule in 100 Pa of the co-reactant. It's capped where the step or its reverse would outrun the collisions of hard spheres 5 Å across. Where the two bind by over about 90 kJ/mol, most of the precursor can be held as their complex, and reacts more slowly than this. It's the forward rate alone, in the high-pressure limit, so a small molecule at a reactor's pressure can be far slower, and a surface far faster. The rates aren't checked against measurements, and an error of 10 kJ/mol changes one 8-fold at 300 °C. The methods share their entropies, whose error can be tenfold too, and isn't in the spread.", "200 °C": {"log10_of_the_rate_per_s": {"ωB97M-V": 3.8, "PBE0-D3(BJ)": 4.4, "r²SCAN-D4": 5.1, "ωB97M(2)": 3.5, "CCSD(T)": 3.3}, "spread_across_methods_in_powers_of_ten": 1.7, "in_ωB97M-V": {"set_by": "the saddle", "ΔH_kJ_per_mol": -22, "log10_of_the_prefactor_of_exp(−ΔH/RT)_per_s": 1.3}}, "300 °C": {"log10_of_the_rate_per_s": {"ωB97M-V": 3.4, "PBE0-D3(BJ)": 4.0, "r²SCAN-D4": 4.5, "ωB97M(2)": 3.2, "CCSD(T)": 3.1}, "spread_across_methods_in_powers_of_ten": 1.4, "in_ωB97M-V": {"set_by": "the saddle", "ΔH_kJ_per_mol": -22, "log10_of_the_prefactor_of_exp(−ΔH/RT)_per_s": 1.4}}, "400 °C": {"log10_of_the_rate_per_s": {"ωB97M-V": 3.2, "PBE0-D3(BJ)": 3.7, "r²SCAN-D4": 4.1, "ωB97M(2)": 3.0, "CCSD(T)": 2.9}, "spread_across_methods_in_powers_of_ten": 1.2, "in_ωB97M-V": {"set_by": "the saddle", "ΔH_kJ_per_mol": -22, "log10_of_the_prefactor_of_exp(−ΔH/RT)_per_s": 1.6}}}, "species": [{"species": "In(iPr-amd)", "name": "(N,N'-diisopropylacetamidinato)indium", "formula": "C8H17InN2", "spin": "singlet", "spins_tried": ["singlet", "triplet"], "starts_relaxed": {"by the learned potential": 38, "by DFT, until clearly higher": 3}, "in_PBE0-D3(BJ)": {"bonds_to_the_centre": [{"ligand": "iPr-amd", "count": 1, "binds": "by 2 of its 2 possible donor atoms", "distances_Å": {"In–N": [2.319, 2.325]}, "sum_of_those_bonds'_orders": 0.96, "ligand's_intrinsic_charge_e": -0.36}], "angles_degrees": {"N–In–N": [57]}, "centre's_charge_e": {"intrinsic": 0.36, "Bader": 0.65}, "dipole_moment_D": 2.11, "highest_filled_level_eV": -5.58, "orbital_gap_eV": 4.43, "zero_point_energy_kJ_per_mol": 637.8, "entropy_at_298_K_J_per_mol_K": 505, "strongest_harmonic_infrared_bands_[cm⁻¹,km/mol]": [[1360, 132], [1460, 97], [1564, 570], [3040, 91], [3118, 155]], "atoms_Å": "In 0.000 0.000 0.000; C 1.550 3.768 -1.522; C 2.042 2.893 -0.374; C 1.472 3.377 0.949; N 1.674 1.513 -0.559; C 2.304 0.667 -1.357; C 3.555 1.012 -2.116; N 1.734 -0.523 -1.448; C 2.294 -1.622 -2.191; C 3.203 -2.479 -1.315; C 1.163 -2.460 -2.767; H 1.970 3.442 -2.475; H 0.462 3.704 -1.598; H 1.823 4.815 -1.369; H 3.136 2.995 -0.312; H 1.846 2.769 1.776; H 0.382 3.303 0.941; H 1.740 4.418 1.136; H 3.344 1.038 -3.187; H 4.323 0.254 -1.955; H 3.955 1.979 -1.825; H 2.889 -1.248 -3.035; H 3.631 -3.311 -1.879; H 2.632 -2.889 -0.478; H 4.022 -1.888 -0.901; H 1.548 -3.307 -3.337; H 0.531 -1.858 -3.423; H 0.536 -2.852 -1.961"}}, {"species": "H2O", "name": "water", "formula": "H2O", "smiles": "O", "spin": "singlet"}, {"species": "In(OH)", "name": "hydroxoindium", "formula": "HInO", "spin": "singlet", "spins_tried": ["singlet", "triplet"], "starts_relaxed": {"by the learned potential": 14, "by DFT, until clearly higher": 6}, "in_PBE0-D3(BJ)": {"bonds_to_the_centre": [{"ligand": "OH", "count": 1, "distances_Å": {"In–O": 2.022}, "bond_order": 0.86, "relaxed_force_constant_N_per_m": 235, "ligand's_intrinsic_charge_e": -0.54}], "centre's_charge_e": {"intrinsic": 0.55, "Bader": 0.71}, "dipole_moment_D": 1.95, "highest_filled_level_eV": -6.8, "orbital_gap_eV": 5.38, "zero_point_energy_kJ_per_mol": 29.4, "entropy_at_298_K_J_per_mol_K": 256, "strongest_harmonic_infrared_bands_[cm⁻¹,km/mol]": [[456, 91], [547, 93], [3920, 34]], "atoms_Å": "In 0.000 0.000 0.000; O -0.841 1.158 -1.429; H -0.394 1.818 -1.960"}}, {"species": "HiPr-amd", "name": "N,N'-diisopropylacetamidine", "formula": "C8H18N2", "smiles": "CC(=NC(C)C)NC(C)C", "spin": "singlet"}], "run_times": ["search over shapes, conformers and spins, with the learned potential OrbMol-v2, 4 runs (3 to 28 atoms): 10 to 156 s each on 4 vCPUs (AMD EPYC).", "PBE0-D3(BJ) relaxations and vibrations, in the DFT code, 2 runs (28 atoms): 95 to 318 s each on 16 vCPUs (AMD EPYC).", "single points in four functionals, with PBE0's charges and bond orders, in the DFT code, 3 runs (28 to 31 atoms): 60 to 297 s each on 16 vCPUs (AMD EPYC).", "PBE0-D3(BJ) relaxations and vibrations, in the DFT code, 2 runs (3 atoms): 7 to 111 s each on 4 vCPUs (AMD EPYC).", "single points in four functionals, with PBE0's charges and bond orders, in the DFT code, 2 runs (3 atoms): 13 to 49 s each on 4 vCPUs (AMD EPYC).", "PBE0 single points without and with spin–orbit coupling, in the DFT code, 3 runs (28 to 31 atoms): 14 to 52 s each on 8 vCPUs (AMD EPYC).", "CCSD(T) in a triple-zeta basis, and MP2 in a quadruple-zeta one, in the DFT code, 3 runs (28 to 31 atoms): 29 to 63 s each on one H200.", "PBE0 single points without and with spin–orbit coupling, in the DFT code, 2 runs (3 atoms): 3 to 5 s each on 4 vCPUs (AMD EPYC).", "CCSD(T) in a triple-zeta basis, and MP2 in a quadruple-zeta one, in the DFT code, 2 runs (3 atoms): 3 to 7 s each on 4 vCPUs (AMD EPYC).", "search for the saddle point, with the learned potential OrbMol-v2 (31 atoms): 770 s on 4 vCPUs (AMD EPYC).", "PBE0-D3(BJ) saddle search and vibrations, in the DFT code (31 atoms): 555 s on 16 vCPUs (AMD EPYC)."]}